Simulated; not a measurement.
{"formula": "Bi14CrO24", "space_group": "P1", "property": "relaxed structure and formation energy", "method": {"name": "r²SCAN", "program": "dft", "known_error": "On oxides and halides in our tests, it missed measured formation enthalpies by 0.07 eV per atom and volumes by 1% on average. Its competing phases and elements may have used any of our builds. Put on one zero, their energies agreed within 0.13 meV per atom in nine of ten, but about one magnetic run in fifty ended in another state."}, "notes": ["The values with spin–orbit coupling rest on a further run, with no atom moved. All the others leave it out. In our tests on four compounds of Pb, formation energies lay 0.12 eV per atom below measured enthalpies on average without the coupling, and 0.03 below with it.", "The hull is built from a list of measured and predicted phases of these elements, in the same method. Most of those were relaxed by a learned potential and then loosely by DFT, which in a few left the potential's cell as it was.", "In our tests the cohesive energies of 22 transition metals missed by 0.4 eV per atom on average, and a compound carries its elements' errors in proportion.", "Without spin–orbit coupling, which lowers free atoms of Tl, Pb, Bi and Po, the cohesive energy is too high.", "A label such as Bi1 counts that element's sites, in the structure's order.", "Our list of phases has no other structure of this formula, so none was compared.", "The relaxed crystal is itself among the listed phases, one from the Materials Project."], "values": {"formation_energy_eV_per_atom": -1.371, "energy_above_hull_meV_per_atom": 0, "cohesive_energy_eV_per_atom": 4.03, "band_gap_eV": 2.4, "gap_is_direct": false, "least_direct_gap_eV": 2.42, "density_g_per_cm3": 8.53, "volume_Å3_per_atom": 16.78, "magnetic_order": "none", "formation_energy_with_spin_orbit_eV_per_atom": -1.21, "band_gap_with_spin_orbit_eV": 2.41, "least_direct_gap_with_spin_orbit_eV": 2.44, "dimensions_of_bonding": 3, "is_polar": true, "nearest_neighbours_Å": {"Cr–O": 1.64, "Bi–O": 2.08}, "neighbours": {"Bi1, Bi6, Bi8 and Bi14": "6 O (3 at 2.09 to 2.22 and 3 at 2.49 to 3.01 Å) [more O from 3.36 Å]", "Bi2 and Bi5": "6 O (4 at 2.20 to 2.25 and 2 at 2.81 to 2.95 Å) [more O from 3.19 Å]", "Bi3 and Bi12": "8 O at 2.28 to 2.90 Å", "Bi4": "5 O (3 at 2.10 to 2.20, 1 at 2.53 and 1 at 2.85 Å) [1 more O at 3.07 Å]", "Bi7 and Bi9": "5 O (3 at 2.08 to 2.21 and 2 at 2.50 to 2.75 Å) [more O from 3.13 Å]", "Bi10 and Bi13": "7 O (4 at 2.22 to 2.32 and 3 at 2.68 to 2.92 Å)", "Bi11": "6 O (3 at 2.10 to 2.21, 1 at 2.52 and 2 at 2.84 to 2.95 Å)", "Cr": "4 O (1 at 1.64 and 3 at 1.65 Å) [CrO₄ tetrahedron]", "O1, O2, O5, O6, O17, O18, O21 and O22": "4 Bi at 2.20 to 2.56 Å", "O3, O9, O14 and O20": "4 Bi (2 at 2.13 to 2.18 and 2 at 2.74 to 2.95 Å, the nearest two 134 to 136° apart)", "O4, O8, O10, O11, O16, O23 and O24": "4 Bi (2 at 2.08 to 2.22 and 2 at 2.65 to 2.90 Å, the nearest two 133 to 134° apart)", "O7, O12 and O15": "1 Cr at 1.64 to 1.65 Å and 1 Bi at 2.68 to 2.92 Å (Cr–O–Bi 133 to 151°)", "O13": "1 Cr at 1.65 Å and 4 Bi at 2.88 to 3.01 Å", "O19": "4 Bi (2 at 2.11 to 2.22 and 2 at 2.66 to 2.75 Å, the nearest two 132° apart)"}, "shortest_distances_of_other_pairs_Å": {"Bi–Bi": 3.59, "Bi–Cr": 3.79}, "lowest_mixture_of_other_formulas": [{"formula": "Bi8CrO15", "space_group": "P2_1/m", "share_of_atoms": 0.615, "formation_energy_eV_per_atom": -1.422}, {"formula": "Bi2O3", "space_group": "P2_1/c", "share_of_atoms": 0.385, "formation_energy_eV_per_atom": -1.284, "structure_is_from": "the Materials Project"}], "energy_above_that_mixture_meV_per_atom": -2}, "structure": {"cell": {"a": 8.727, "b": 8.737, "c": 10.512, "alpha": 65.93, "beta": 65.79, "gamma": 89.85}, "sites": [["Bi", "1a", 0, 0, 0], ["Bi", "1a", 0.0268, 0.4909, 0.6624], ["Bi", "1a", 0.1129, 0.9321, 0.3518], ["Bi", "1a", 0.1961, 0.4048, 0.9969], ["Bi", "1a", 0.2491, 0.8374, 0.661], ["Bi", "1a", 0.3343, 0.3363, 0.3271], ["Bi", "1a", 0.4037, 0.8053, 0.0042], ["Bi", "1a", 0.5312, 0.7465, 0.3216], ["Bi", "1a", 0.5959, 0.2126, 0.9999], ["Bi", "1a", 0.6745, 0.7091, 0.6698], ["Bi", "1a", 0.7403, 0.1459, 0.3266], ["Bi", "1a", 0.812, 0.6199, 0.9807], ["Bi", "1a", 0.8982, 0.0581, 0.6679], ["Bi", "1a", 0.9352, 0.5518, 0.3216], ["Cr", "1a", 0.4774, 0.3002, 0.6322], ["O", "1a", 0.0051, 0.8765, 0.8231], ["O", "1a", 0.0723, 0.5809, 0.8171], ["O", "1a", 0.0846, 0.3956, 0.422], ["O", "1a", 0.1341, 0.7665, 0.1738], ["O", "1a", 0.1591, 0.0324, 0.5104], ["O", "1a", 0.2269, 0.732, 0.508], ["O", "1a", 0.2751, 0.2239, 0.6929], ["O", "1a", 0.2875, 0.2719, 0.1718], ["O", "1a", 0.354, 0.6454, 0.9063], ["O", "1a", 0.4695, 0.9435, 0.1634], ["O", "1a", 0.4645, 0.6056, 0.1596], ["O", "1a", 0.4917, 0.4487, 0.6885], ["O", "1a", 0.5697, 0.3877, 0.4401], ["O", "1a", 0.581, 0.9039, 0.4208], ["O", "1a", 0.5753, 0.1469, 0.696], ["O", "1a", 0.6414, 0.2735, 0.1548], ["O", "1a", 0.7047, 0.8145, 0.8258], ["O", "1a", 0.7677, 0.5126, 0.8194], ["O", "1a", 0.7992, 0.7834, 0.1487], ["O", "1a", 0.8462, 0.1557, 0.9062], ["O", "1a", 0.8606, 0.9721, 0.5093], ["O", "1a", 0.9225, 0.6707, 0.5087], ["O", "1a", 0.9561, 0.0885, 0.18], ["O", "1a", 0.9805, 0.4598, 0.1453]], "relaxed_in": "r²SCAN", "before_relaxation": {"source": "a calculated one from the Materials Project", "space_group": "P1", "cell": {"a": 8.69, "b": 8.701, "c": 10.46, "alpha": 65.76, "beta": 65.96, "gamma": 89.99}, "sites": [["Bi", "1a", 0, 0, 0], ["Bi", "1a", 0.0235, 0.4927, 0.6628], ["Bi", "1a", 0.1148, 0.9408, 0.3476], ["Bi", "1a", 0.1914, 0.4071, 0.9954], ["Bi", "1a", 0.2501, 0.8398, 0.6633], ["Bi", "1a", 0.334, 0.3348, 0.3308], ["Bi", "1a", 0.4065, 0.8132, 0.0022], ["Bi", "1a", 0.5237, 0.7457, 0.3261], ["Bi", "1a", 0.5921, 0.2202, 0.9978], ["Bi", "1a", 0.6709, 0.7151, 0.6699], ["Bi", "1a", 0.7413, 0.1511, 0.3289], ["Bi", "1a", 0.8076, 0.6191, 0.9873], ["Bi", "1a", 0.8981, 0.0648, 0.6698], ["Bi", "1a", 0.9309, 0.557, 0.3244], ["Cr", "1a", 0.48, 0.3035, 0.634], ["O", "1a", 0.0045, 0.8784, 0.827], ["O", "1a", 0.0699, 0.5811, 0.8206], ["O", "1a", 0.0836, 0.3987, 0.4264], ["O", "1a", 0.1318, 0.7755, 0.1708], ["O", "1a", 0.1614, 0.0383, 0.5093], ["O", "1a", 0.226, 0.7346, 0.5084], ["O", "1a", 0.284, 0.2013, 0.698], ["O", "1a", 0.2841, 0.2699, 0.1743], ["O", "1a", 0.3532, 0.6503, 0.9047], ["O", "1a", 0.4631, 0.9463, 0.1638], ["O", "1a", 0.4649, 0.61, 0.1615], ["O", "1a", 0.4721, 0.4569, 0.6907], ["O", "1a", 0.5694, 0.3946, 0.4399], ["O", "1a", 0.5781, 0.9053, 0.4253], ["O", "1a", 0.5968, 0.1682, 0.6958], ["O", "1a", 0.6393, 0.2802, 0.1554], ["O", "1a", 0.701, 0.8194, 0.8275], ["O", "1a", 0.7641, 0.5139, 0.821], ["O", "1a", 0.7964, 0.7804, 0.1533], ["O", "1a", 0.8426, 0.1577, 0.9043], ["O", "1a", 0.8587, 0.9779, 0.5093], ["O", "1a", 0.9187, 0.6727, 0.5082], ["O", "1a", 0.9585, 0.0942, 0.18], ["O", "1a", 0.9736, 0.4609, 0.1475]]}}, "notes_on_the_results": {"notes": ["DFT reaches this structure both by itself and after a learned potential has taken the relaxation's first steps. No distortion of lower symmetry was looked for, except any that an order of spins or orbitals brings, so the crystal may be unstable against one.", "Through its 5 to 8 O, each Bi shares edges with 4 to 12 Bi, and corners with 0 to 7 Bi and 0 to 1 Cr. Through its 4 O, Cr shares corners with 7 Bi.", "The formation energy is relative to rhombohedral Bi, antiferromagnetic bcc Cr and O₂ molecules.", "No moments survive from a start with parallel spins.", "The band gap is indirect, from a point near k = (0, 0.07, 0.25) to the zone-boundary point k = (0.5, −0.5, 0). The least direct gap lies at the zone-boundary point k = (0.5, 0, 0.5). Here k is in the reciprocal axes of the conventional cell.", "Without spin–orbit coupling, a wide gap in r²SCAN of an oxide of Bi is typically within about 10% of the measured edge of absorption."]}, "run_times": {"relaxation_and_ground_state": ["The learned potential PET-OMat, first guess at the structure, which DFT may not use (39 atoms): 16 s on 4 vCPUs (Intel Xeon).", "r²SCAN single point, 3 runs (39 atoms): from 48 s (12 k-points) to 3.1 min (3×3×3 k-mesh, spin-polarised) on 4 vCPUs, summing to 6.0 min.", "r²SCAN relaxation, 3 runs (39 atoms): from 61 s (12 k-points, 6 steps) to 26 min (3×3×3 k-mesh, 14 steps) on 4 vCPUs (AMD EPYC), summing to 34 min.", "r²SCAN relaxation (39 atoms, 72 k-points, 2 steps): 5 s on one H100 GPU.", "r²SCAN single point with band energies, 2 runs (39 atoms, 3×3×3 k-mesh): 60 s (bands at 97 k-points) and 95 s (bands at 106 k-points) on 16 vCPUs (AMD EPYC).", "r²SCAN+SOC single point with band energies (39 atoms, 12 k-points, bands at 13 k-points): 68 s on 16 vCPUs (AMD EPYC).", "Together these used 3.6 vCPU-hours and 5 s of an H100."]}}